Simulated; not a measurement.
{"formula": "SrY2Ir9", "space_group": "R-3m", "property": "Bader charges", "method": {"name": "r²SCAN, with Bader's analysis of the density", "program": "our DFT code", "known_error": "In our tests on over 100 crystals, our DFT code's and VASP's mean charges of an element differed by 0.01 e in the median, and by about 0.3 e at most, in perchlorates, where our DFT code's match a calculation with all the electrons."}, "notes": ["Sites are numbered by element in the order of the structure's list, and are given only where an element's atoms differ by 0.05 e or more.", "A Bader charge is not an oxidation state: in a salt it's usually smaller, and in an alloy it also counts how the atoms share the space.", "Our own script averages the atoms' charges, and gives any maximum of the density on a bond between two like atoms of a non-metal or metalloid to those atoms.", "Electrons between the atoms, as in an electride, count as an atom's unless the density has a maximum there.", "The values leave out spin–orbit coupling."], "values": {"mean_charges_e": {"Sr": 1.37, "Y": 1.79, "Ir": -0.55}, "charges_of_unlike_sites_e": {"Ir1": -0.8, "Ir2": -0.26, "Ir3": -0.61}, "mean_basin_volumes_Å3": {"Sr": 15.6, "Y": 14.2, "Ir": 18.9}}, "structure": {"cell": {"a": 5.333, "c": 26.025}, "sites": [["Sr", "3a", 0, 0, 0], ["Y", "6c", 0, 0, 0.1387], ["Ir", "3b", 0, 0, 0.5], ["Ir", "6c", 0, 0, 0.3322], ["Ir", "18h", 0.1656, 0.8344, 0.4155]], "relaxed_in": "r²SCAN", "starting_structure": "a calculated one from the Alexandria database"}, "ground_state": {"method": "r²SCAN", "program": "our DFT code", "energy_above_hull_meV_per_atom": 23, "magnetic_order": "none"}, "run_times": {"this_property": ["Our DFT code, r²SCAN single point with Bader charges (12 atoms, 500 k-points): 40 s on 4 vCPUs (AMD EPYC)."]}}